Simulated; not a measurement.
{"title": "Os dissolved in Pd₂Si", "series": ["Guests in Pd₂Si, between the sites", "Guests in Pd₂Si, on the Pd site", "Guests in Pd₂Si, on the Si site", "Os in silicides, between the sites", "Os in silicides, on a metal's site", "Os in silicides, on a non-metal's site"], "method": "Plane-wave PAW DFT in our DFT code, in a neutral periodic cell of the ideal crystal, of fixed size, at 0 K, with no zero-point energy or spin–orbit coupling. The learned potential PET-OMat-S 1.0 proposed starting structures, and gives none of the values. r²SCAN relaxed them with quicker settings: a 2×2×2 k-mesh, a smearing of 0.2 eV, coarser grids, larger cores for a host's late metals, and plane waves that fade out around 390 eV. r²SCAN's energies are single points at those structures, on a 6×6×5 mesh (interpolated from a coarser one) with that cutoff at 570 eV and a search for lower electronic and magnetic states, and are extrapolated from a smearing of 0.1 eV to none. PBEsol, RPBE and optB86b-vdW gave single points on the coarse mesh, with spin only where r²SCAN has moments and with those structures stretched to each one's own lattice, and take r²SCAN's correction for the mesh.", "definitions": "A solution energy is that of putting one guest atom in the crystal, and is positive where that costs energy. The guest comes from hexagonal close-packed Os. A removed host atom goes to a reservoir at either of two limits. Each is where the host meets that pure element (face-centred cubic Pd; diamond-cubic Si) or, if that comes first, where the other element's vacancies cost nothing. Each method has its own limits, which are named as in r²SCAN. These are outer bounds, which ignore antisites, the host's other compounds and any that the guest would form. A relaxation volume is by how much the defect would swell the crystal at a fixed shape (which the bulk modulus also assumes), from the cell's pressure. The strain energy is roughly what that swelling would take off the solution energy, and hasn't been taken off. A route's highest saddle includes the making of any vacancy, and so is its activation energy in equilibrium, along its easiest direction. Routes and sites that aren't listed aren't compared, and may be lower.", "known_errors": "These solution energies haven't been checked against measurements. Interstitials' barriers in compounds haven't been checked against measurements. In compounds, activation energies were on average 51% off the measured ones, and 9 of 10 were too high. That misses our mark for the values. In tests, a final mesh 1.6 times as dense moved 9 solution energies by 0.03 eV on average (0.9% of their size, and 0.06 eV at most). Cells of twice the size moved 15 solution energies by 0.05 eV on average (1.4% of their size, and 0.19 eV at most). VASP in our DFT code's place moved 9 solution energies by 0.01 eV on average (0.3% of their size, and 0.03 eV at most).", "doubts": ["Some of these results are doubtful; see the notes after them."], "host": {"name": "Pd₂Si", "structure": "Fe₂P type", "space_group": "P-62m (189)", "r²SCAN lattice constants, Å": [6.468, 6.468, 3.505], "r²SCAN bulk modulus, GPa": 194, "supercell": "108 sites, at least 11.2 Å from their images", "formation energy, eV per atom": {"r²SCAN": -0.69, "PBEsol": -0.76, "RPBE": -0.66, "optB86b-vdW": -0.67}, "r²SCAN mean Bader charges, e": {"Pd": -0.38, "Si": 0.77}, "r²SCAN chemical potentials, in eV from the pure elements'": {"Pd-rich": {"Pd": 0.0, "Si": -2.08}, "Si-rich": {"Pd": -1.04, "Si": 0.0}}}, "sites": {"on the Pd site": {"solution energy, eV": {"against pure Pd": {"r²SCAN": 1.52, "PBEsol": 1.72, "RPBE": 1.45, "optB86b-vdW": 1.55}, "Pd-rich": {"r²SCAN": 1.52, "PBEsol": 1.72, "RPBE": 1.45, "optB86b-vdW": 1.55}, "Si-rich": {"r²SCAN": 0.48, "PBEsol": 0.57, "RPBE": 0.46, "optB86b-vdW": 0.54}}, "agreement": "r²SCAN, PBEsol, RPBE and optB86b-vdW put its value against pure Pd from 1.45 to 1.72 eV, a spread of 18% of r²SCAN's value.", "in r²SCAN": {"guest's nearest atoms' distances, Å": {"Si": [2.35, 2.35, 2.38, 2.38], "Pd": [2.89, 2.9, 2.9, 2.9, 2.9, 2.91, 2.98, 2.98]}, "guest's Bader charge, e": -1.31, "guest's Bader volume, Å³": 19.3, "guest's moment, μB": 0.0, "relaxation volume, Å³": 0.7, "those distances in the perfect crystal, Å": {"Si": [2.41, 2.41, 2.45, 2.45], "Pd": [2.82, 2.82, 2.85, 2.85, 2.85, 2.85, 2.96, 2.96]}, "guest's distance from the site, Å": 0.02, "largest move of a host atom, Å": 0.08, "strain energy of the fixed cell, eV": 0.0, "atoms around the guest (x y z from it, Å)": "Si -1.48 -1.82 0.00; Si -1.48 1.82 0.00; Si 1.64 0.01 1.72; Si 1.64 0.00 -1.73; Pd 0.43 -2.23 1.79; Pd 0.42 -2.23 -1.80; Pd -2.26 0.01 1.82; Pd 0.42 2.24 -1.80; Pd -2.26 0.01 -1.83; Pd 0.44 2.25 1.79; Pd 2.56 1.52 -0.01; Pd 2.56 -1.51 0.00", "each Wyckoff site's energy over the lowest, with the quicker settings, eV": [["3f", 0.0], ["3g", 0.21]]}}, "on the Si site": {"solution energy, eV": {"against pure Si": {"r²SCAN": 4.17, "PBEsol": 4.77, "RPBE": 3.93, "optB86b-vdW": 4.31}, "Pd-rich": {"r²SCAN": 2.09, "PBEsol": 2.47, "RPBE": 1.95, "optB86b-vdW": 2.29}, "Si-rich": {"r²SCAN": 4.17, "PBEsol": 4.77, "RPBE": 3.93, "optB86b-vdW": 4.31}}, "agreement": "r²SCAN, PBEsol, RPBE and optB86b-vdW put its value against pure Si from 3.93 to 4.77 eV, a spread of 20% of r²SCAN's value.", "in r²SCAN": {"guest's nearest atoms' distances, Å": {"Si": [2.5, 2.5], "Pd": [2.53, 2.53, 2.53, 2.89, 2.89, 2.89, 2.89, 2.89, 2.89]}, "guest's Bader charge, e": -0.23, "guest's Bader volume, Å³": 17.1, "guest's moment, μB": 0.91, "relaxation volume, Å³": 11.2, "those distances in the perfect crystal, Å": {"Pd": [2.41, 2.41, 2.41, 2.65, 2.65, 2.65, 2.65, 2.65, 2.65]}, "guest's distance from the site, Å": 0.0, "largest move of a host atom, Å": 1.01, "strain energy of the fixed cell, eV": 0.05, "atoms around the guest (x y z from it, Å)": "Si 0.00 0.00 2.50; Si 0.00 -0.01 -2.50; Pd 1.63 -1.93 0.00; Pd 0.86 2.38 0.00; Pd -2.49 -0.45 0.00; Pd -1.53 1.72 1.74; Pd 2.26 0.47 1.74; Pd -1.53 1.72 -1.75; Pd -0.72 -2.19 1.74; Pd 2.26 0.47 -1.75; Pd -0.72 -2.19 -1.75", "each Wyckoff site's energy over the lowest, with the quicker settings, eV": [["2c", 0.0], ["1b", 1.65]]}}, "added, as an interstitial": {"solution energy, eV": {"r²SCAN": 1.66, "PBEsol": 2.09, "RPBE": 1.6, "optB86b-vdW": 1.85}, "agreement": "r²SCAN, PBEsol, RPBE and optB86b-vdW put it from 1.60 to 2.09 eV, a spread of 30% of r²SCAN's value.", "in r²SCAN": {"form": "The guest is on a site of Pd, 0.11 Å from its centre. Empty or shared sites: Pd (2.9 Å from the guest), Pd (2.9 Å from the guest). An atom of Pd (2.9 Å from the guest) lies off the sites, 2.35 Å from an atom of Si. An atom of Pd (2.9 Å from the guest) lies off the sites, 2.37 Å from an atom of Si. An atom of Pd (3.3 Å from the guest) lies off the sites, 2.34 Å from an atom of Si.", "guest's nearest atoms' distances, Å": {"Si": [2.36, 2.37, 2.38, 2.41], "Pd": [2.9, 2.91, 2.93, 2.94, 2.94, 2.96, 3.0, 3.01]}, "guest's Bader charge, e": -1.12, "guest's Bader volume, Å³": 19.1, "guest's moment, μB": 0.0, "relaxation volume, Å³": 18.2, "atoms around the guest (x y z from it, Å)": "Si 2.27 -0.37 -0.51; Si -0.94 -2.17 -0.15; Si -0.96 1.43 -1.63; Si -0.72 1.42 1.81; Pd 1.03 -2.04 -1.78; Pd 1.65 1.65 -1.74; Pd 0.37 -2.25 1.84; Pd -2.11 -0.76 1.89; Pd 2.21 -0.40 1.90; Pd -2.35 -0.69 -1.66; Pd -0.11 3.00 -0.02; Pd -2.63 1.46 0.20; Pd 1.72 2.17 1.83; Pd -0.05 -0.04 -3.37", "strain energy of the fixed cell, eV": 0.13}}}, "compared": {"Pd-rich": {"lowest of these sites": {"r²SCAN": "Pd site", "PBEsol": "Pd site", "RPBE": "Pd site", "optB86b-vdW": "Pd site"}, "each route's highest saddle over the guest on its lowest site, eV": {"as an interstitial": {"r²SCAN": 2.58, "PBEsol": 2.82, "RPBE": 2.29, "optB86b-vdW": 2.6}, "by Pd vacancies": {"r²SCAN": 2.94, "PBEsol": 3.14, "RPBE": 2.74, "optB86b-vdW": 2.94}}, "lowest of these routes": {"r²SCAN": "as an interstitial", "PBEsol": "as an interstitial", "RPBE": "as an interstitial", "optB86b-vdW": "as an interstitial"}}, "Si-rich": {"lowest of these sites": {"r²SCAN": "Pd site", "PBEsol": "Pd site", "RPBE": "Pd site", "optB86b-vdW": "Pd site"}, "each route's highest saddle over the guest on its lowest site, eV": {"as an interstitial": {"r²SCAN": 3.62, "PBEsol": 3.96, "RPBE": 3.28, "optB86b-vdW": 3.61}, "by Pd vacancies": {"r²SCAN": 1.9, "PBEsol": 1.99, "RPBE": 1.75, "optB86b-vdW": 1.93}}, "lowest of these routes": {"r²SCAN": "by Pd vacancies", "PBEsol": "by Pd vacancies", "RPBE": "by Pd vacancies", "optB86b-vdW": "by Pd vacancies"}}}, "notes_on_the_results": {"doubts": ["The route as an interstitial has doubts, which its own record lists."]}, "run_times": ["r²SCAN relaxation of the perfect supercell, in our DFT code (108 atoms): 83 s on 16 vCPUs (AMD EPYC).", "r²SCAN single points at the full cutoff, on the fine mesh with a search for lower electronic states, and on the coarse mesh, in our DFT code, 9 runs (108 to 109 atoms): 36 to 60 s each on one H100.", "single points in PBEsol, RPBE, optB86b-vdW, in our DFT code, 4 runs (108 to 109 atoms): 13 to 61 s each on one H100.", "relaxations of a reference crystal or molecule in each functional, in our DFT code, 8 runs (1 to 9 atoms): 6 to 138 s each on 8 vCPUs (AMD EPYC, Intel Xeon 6975P-C).", "a search for single sites' forms with the learned potential PET-OMat-S 1.0, which only proposes structures, 2 runs (108 atoms): 82 to 182 s each on 4 vCPUs (Intel Xeon).", "r²SCAN relaxations of one site, in our DFT code, 2 runs (108 atoms): 523 to 2,059 s each on 8 vCPUs (AMD EPYC 9755).", "a search for forms and paths with the learned potential PET-OMat-S 1.0, which only proposes structures, 2 runs (109 atoms): 954 to 1,673 s each on 8 vCPUs (AMD EPYC, Intel Xeon).", "a stretch of the search for the lowest path, which is many r²SCAN relaxations and elastic bands, in our DFT code (109 atoms): 481 s on one H100."]}